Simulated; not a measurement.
{"formula": "Sr2ScGaO5", "space_group": "Ima2", "property": "second-order optical susceptibility", "method": {"name": "r²SCAN perturbation theory to third order, for the electrons at low frequency with the ions held", "program": "The DFT code, with our own scripts for the figures over directions", "known_error": "In our tests on 17 crystals with gaps over 1.5 eV in r²SCAN, a main entry was typically 15% from the one measured with infrared light and at worst 3 times it, in NaNO₂, and small entries were far rougher."}, "notes": ["The response has local fields but no excitons, and keeps r²SCAN's own gap, which is about 3.4 eV on its k-mesh, though a mesh can miss the band edges.", "d is half of χ⁽²⁾, in Voigt's notation with x, y and z along a, b and c. Symmetry, and Kleinman's at low frequency, gives the entries that aren't listed, and all change sign in the inverted crystal.", "A powder's d is Kurtz and Perry's root mean square over orientations, which ignores phase matching. The largest d is a size, without its sign.", "Miller's ratio is the powder's d over the cube of the mean linear susceptibility.", "The remaining notes are on the crystal's structure and ground state.", "The gap in r²SCAN is typically 20 to 30% too narrow, by our tests."], "values": {"powder_d_pm_per_V": 0.94, "largest_d_with_pump_and_harmonic_polarised_alike_pm_per_V": 1.32, "light_polarised_for_that_d": "at θ = 58° from z and φ = 0° from x", "d_pm_per_V": {"d31": -1.25, "d33": 0.73, "d32": -0.7}, "refractive_indices_for_light_polarised": {"along a": 1.891, "along b": 1.925, "along c": 1.915}, "miller_ratio_pm_per_V": 0.051}, "structure": {"cell": {"a": 15.112, "b": 5.925, "c": 5.697}, "sites": [["Sr", "8c", 0.1116, 0.0205, 0], ["Sc", "4a", 0, 0, 0.4937], ["Ga", "4b", 0.25, 0.5722, 0.0238], ["O", "4b", 0.25, 0.6592, 0.3447], ["O", "8c", 0.012, 0.7465, 0.2459], ["O", "8c", 0.1441, 0.0663, 0.4721]], "relaxed_in": "r²SCAN", "starting_structure": "a calculated one from the Materials Project"}, "ground_state": {"method": "r²SCAN", "program": "dft", "energy_above_hull_meV_per_atom": 0, "magnetic_order": "none"}, "run_times": {"this_property": ["r²SCAN DFPT Raman tensors and χ⁽²⁾ with their ground state (18 atoms, 3×3×3 k-mesh, 5×5×5 k-mesh for the density and further k-points of its own for the field's response): 2.0 min on 16 vCPUs (AMD EPYC)."]}}